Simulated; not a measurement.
{"subject": "A step of wet etching: the Si–O bond of Si(OSiH₃)F₂–OSiH₃, attacked in water by OH⁻ with N(CH₃)₄⁺, with 3 further water molecules", "context": "The cluster is a free molecule that stands for one site of SiO₂, with no lattice to hold it. The etchant is met in concentrated TMAH. Clusters and etchants are crossed systematically, so this needn't be a workable etch, and one step's rate isn't a film's etch rate.", "cluster_smiles": "F[Si:1](F)(O[SiH3])[O:2][SiH3]", "etchant_smiles": "[OH-:3].C[N+](C)(C)C", "numbered_atoms": "1 is the centre, 2 leaves it, and 3 or an atom like it attacks. Protons on N, O, S and halogens are free to move, so the names are of the starting forms.", "total_charge": 0, "method": {"search": "A learned potential (OrbMol-v2), with a correction for the solvent that we fitted to DFT, searched at random for the complexes, intermediates and saddles, with protons passing directly or by way of the other molecules. It kept only paths on which the named etchant breaks the named bond, though a water may bind the centre too, and which leave the cluster's other bonds whole. So an attack by another of the molecules, on another bond or on a capping group may be faster. Most of that search ran on a quicker network that we taught to copy the potential, which then refined the lowest. All structures are closed shells, so no path by way of radicals, or of the solid's own electrons and holes, was searched.", "structures_and_vibrations": "B3LYP-D4 in PySCF, in a C-PCM continuum of water with SMD's radii (but at least 2 Å for metals), then converged the lowest candidates, followed each saddle downhill to both its ends by relaxations in short steps, and gave the vibrations, by differences of its forces. Its basis is def2-SVP on H to F, and def2-TZVP on heavier atoms without the main groups' f functions, with diffuse functions on N, chalcogens and halogens. Every structure, vibration and energy here is from DFT or beyond. ", "energies": "Final energies are single points by PySCF, in the def2-TZVPD basis with density fitting, in SMD's continuum of water at 25 °C, with SMD18's radii for Br and I and at least 2 Å for each metal. Elements past Kr have def2's scalar-relativistic core potentials, and there is no other relativity, no spin–orbit coupling and no counterpoise correction. The second continuum is C-PCM, with 1.2 times the van der Waals radii (1.32 Å for H, and at least 2.4 Å for metals) and no surface tensions. The values in a vacuum are on the same structures. There most ions with two or more negative charges don't bind their last electrons, which only the basis holds in. CCSD(T) is a composite estimate of its basis limit in a vacuum, with ωB97M-V's solvation energy added: Hartree–Fock in quadruple zeta, MP2's correlation extrapolated from triple and quadruple zeta (both by PySCF), and Psi4's DLPNO-CCSD(T) less its local MP2 in triple zeta, with its normal cut-offs, but for a tight one on pairs and looser ones on triples. The bases are jun-cc-pV(n+d)Z for H, B to F and Al to Cl, cc-pwCVnZ for the d block, and aug-cc-pwCVnZ less its highest diffuse shell for the heavier p block, with core potentials from Cu on. The d block's outer cores and the heavier p block's d shells are correlated, and other cores are frozen. On 14 small reactions of ours, the local approximation was 0.014 eV (0.6% of their mean size) from canonical CCSD(T) on average, and at most 0.04 eV (3%), and bound every complex a little too weakly.", "charges_and_bond_orders": "Charges, Wiberg's bond orders (both in intrinsic atomic orbitals) and frontier levels are ωB97M-V's in SMD. Atoms are numbered by their lines in that point's own structure, and angles are in degrees.", "free_energies": "A free energy adds to each method's energy the zero-point and thermal terms of a rigid rotor and harmonic oscillator, with Grimme's free-rotor entropy for soft modes, at 1 mol/L. Each state is the lowest arrangement that was found for it, with no symmetry number or entropy of conformers, so values are for one bond. Changes of conformer and of hydrogen bonds, the moves of protons away from an intermediate's centre or within the reactants' and products' complexes, and a metal's uptake of water are all taken to be fast.", "barriers_and_rates": "The barrier is the largest rise in free energy along the path, from the separate reactants, their complex, or any intermediate that is reached before that rise's top. B3LYP-D4, with estimated thermal terms, judges which minima off the path are so reached. But where such a minimum seemed deep enough to raise the barrier, and its way in lay within about 30 kJ/mol of that top, ωB97M-V at 25 °C settles it for all methods. Every method's barrier is along the path that is lowest by ωB97M-V, which needn't be its own lowest. Rates are Eyring's, with no tunnelling or recrossing. The continuum is that of pure water at 25 °C at every temperature, which is a rough stand-in for a hot or concentrated bath, and its own entropy is counted in the energy. Bringing molecules together costs a gas's entropy here, so a barrier from the separate reactants probably grows too fast with temperature, by roughly 15 kJ/mol in 100 K, and these rates give no reliable activation energy."}, "known_errors": "These calculations missed their check against measurements, in every method. On 31 measured rates of molecules in water, ωB97M-V's barriers are 13 kJ/mol (17%) off on average, which is over a hundredfold in rate. It orders 49 of 53 clearly different pairs of molecules' rates rightly, but its differences are about as far off as the measured ones are large. Against 19 etch rates of Si, Ge and their compounds, each taken as one site's barrier, it's 27 kJ/mol (30%) off, and orders only 16 of 21 clear pairs rightly, so it doesn't predict selectivities. Its 22 activation energies are 30 kJ/mol (51%) too low on average. No molecule tested an oxidation, fluoride's attack on Si, or any bond of Si or Ge but Si–O, and nothing tested HfO₂, ZrO₂, a low-k film or any III–V compound but AlN. For Si–O bonds, ωB97M-V's barriers are 13 kJ/mol (19%) too high on average for four methylsiloxanes with H₃O⁺ and OH⁻, but 30 (30%) too low against six etch rates of silica. Water's own path also runs in such a bath, so a barrier above water's doesn't mean that this etchant slows the step. In our own tests, three new searches in place of the one, with an earlier and less thorough way of following them up, moved 102 barriers by 4 kJ/mol (6%) on average, 13 of them by over 10, and by at most 26. Converging and vibrating the structures again in a triple-zeta basis on every atom moved 21 smaller cases' barriers by 1.2 kJ/mol (1.4%) on average, and by at most 4. The forces leave out the grid's response. Adding it, on a finer grid, moved 34 structures' free energies by 0.3 kJ/mol on average (0.4% of a typical barrier), and by at most 3.", "separate_reactants": {"about": "The zero of every level is the cluster alone at 1 mol/L, and the etchant together with its waters at 1 mol/L, each in the continuum. That leaves out the coming together of C₄H₁₂N⁺ and OH⁻ from a dilute bath, whose free energy is +6 kJ/mol by ωB97M-V at 1 mol/L, from three waters round each.", "cluster": {"centre": "Si2", "centre's_charge": 2.09, "centre's_neighbours": [{"atoms": "Si2–O6", "group": "O(Si), which leaves", "length_ang": 1.59, "bond_order": 0.78, "charge": -1.02, "hydrogen_bonds_accepted": 0}, {"atoms": "Si2–F1", "group": "F", "length_ang": 1.597, "bond_order": 0.64, "charge": -0.58, "hydrogen_bonds_accepted": 0, "angle_from_the_leaving_atom": 109}, {"atoms": "Si2–F3", "group": "F", "length_ang": 1.596, "bond_order": 0.64, "charge": -0.58, "hydrogen_bonds_accepted": 0, "angle_from_the_leaving_atom": 109}, {"atoms": "Si2–O4", "group": "O(Si)", "length_ang": 1.589, "bond_order": 0.78, "charge": -1.02, "hydrogen_bonds_accepted": 0, "angle_from_the_leaving_atom": 115}], "highest_filled_eV": -11.351, "lowest_empty_eV": 0.655, "imaginary_modes_counted_as_real_per_cm": ["36i"]}, "etchant_with_its_waters": {"molecules": "C₄H₁₂N⁺ + OH⁻ + 3 H₂O", "highest_filled_eV": -9.823}}, "mechanism": "associative: the centre takes a new group, and the bond breaks afterwards", "lowest_path_found": [{"point": "the reactants' complex", "molecules": "Si₃H₆O₂F₂ + C₄H₁₂N⁺ + OH⁻ + 3 H₂O", "free_energy_at_25_C_kJ_per_mol": {"ωB97M-V": 23.2, "PBE0-D3(BJ)": 28.7, "r²SCAN-D4": 23.3, "LC-ωPBE-D3(BJ)": 28.5, "ωB97M-V in C-PCM": 24.0}, "energy_without_thermal_terms_by_ωB97M-V_kJ_per_mol": -40.9, "centre": "Si2", "centre's_charge": 2.05, "centre's_neighbours": [{"atoms": "Si2–O6", "group": "O(Si), which leaves", "length_ang": 1.595, "bond_order": 0.78, "charge": -1.01, "hydrogen_bonds_accepted": 0}, {"atoms": "Si2–F1", "group": "F", "length_ang": 1.606, "bond_order": 0.63, "charge": -0.58, "hydrogen_bonds_accepted": 0, "angle_from_the_leaving_atom": 106}, {"atoms": "Si2–F3", "group": "F", "length_ang": 1.598, "bond_order": 0.63, "charge": -0.57, "hydrogen_bonds_accepted": 0, "angle_from_the_leaving_atom": 112}, {"atoms": "Si2–O4", "group": "O(Si)", "length_ang": 1.596, "bond_order": 0.77, "charge": -1.01, "hydrogen_bonds_accepted": 0, "angle_from_the_leaving_atom": 117}]}, {"point": "saddle 1", "what": "Between the two ends of its descents, Si2–O16 forms and H40 moves from O16 to O8.", "unstable_mode_per_cm": "176i", "that_mode_mostly_changes": ["Si2–O16"], "free_energy_at_25_C_kJ_per_mol": {"ωB97M-V": 34.9, "PBE0-D3(BJ)": 38.6, "r²SCAN-D4": 34.1, "LC-ωPBE-D3(BJ)": 36.7, "ωB97M-V in C-PCM": 31.5}, "energy_without_thermal_terms_by_ωB97M-V_kJ_per_mol": -32.2, "centre": "Si2", "centre's_charge": 2.0, "centre's_neighbours": [{"atoms": "Si2–O6", "group": "O(Si), which leaves", "length_ang": 1.612, "bond_order": 0.75, "charge": -1.01, "hydrogen_bonds_accepted": 0}, {"atoms": "Si2–F1", "group": "F", "length_ang": 1.608, "bond_order": 0.63, "charge": -0.57, "hydrogen_bonds_accepted": 0, "angle_from_the_leaving_atom": 117}, {"atoms": "Si2–F3", "group": "F", "length_ang": 1.634, "bond_order": 0.58, "charge": -0.61, "hydrogen_bonds_accepted": 0, "angle_from_the_leaving_atom": 99}, {"atoms": "Si2–O4", "group": "O(Si)", "length_ang": 1.608, "bond_order": 0.75, "charge": -1.01, "hydrogen_bonds_accepted": 0, "angle_from_the_leaving_atom": 120}, {"atoms": "Si2–O16", "group": "OH₂", "length_ang": 2.353, "bond_order": 0.2, "charge": -0.79, "hydrogen_bonds_accepted": 0, "angle_from_the_leaving_atom": 82}], "other_changing_bonds": [{"atoms": "O8–H40", "length_ang": 1.44, "bond_order": 0.26}, {"atoms": "O16–H40", "length_ang": 1.063, "bond_order": 0.6}], "other_imaginary_modes_counted_as_real_per_cm": ["26i"]}, {"point": "intermediate 1", "what": "an adduct", "molecules": "Si₃H₇O₃F₂⁻ + C₄H₁₂N⁺ + 3 H₂O", "free_energy_at_25_C_kJ_per_mol": {"ωB97M-V": -61.8, "PBE0-D3(BJ)": -49.3, "r²SCAN-D4": -55.2, "LC-ωPBE-D3(BJ)": -56.0, "ωB97M-V in C-PCM": -65.4}, "energy_without_thermal_terms_by_ωB97M-V_kJ_per_mol": -147.6, "centre": "Si2", "centre's_charge": 1.93, "centre's_neighbours": [{"atoms": "Si2–O6", "group": "O(Si), which leaves", "length_ang": 1.661, "bond_order": 0.68, "charge": -1.02, "hydrogen_bonds_accepted": 0}, {"atoms": "Si2–F1", "group": "F", "length_ang": 1.746, "bond_order": 0.46, "charge": -0.64, "hydrogen_bonds_accepted": 0, "angle_from_the_leaving_atom": 91}, {"atoms": "Si2–F3", "group": "F", "length_ang": 1.711, "bond_order": 0.48, "charge": -0.61, "hydrogen_bonds_accepted": 1, "angle_from_the_leaving_atom": 90}, {"atoms": "Si2–O4", "group": "O(Si)", "length_ang": 1.676, "bond_order": 0.65, "charge": -1.0, "hydrogen_bonds_accepted": 1, "angle_from_the_leaving_atom": 118}, {"atoms": "Si2–O14", "group": "OH", "length_ang": 1.676, "bond_order": 0.7, "charge": -0.88, "hydrogen_bonds_accepted": 1, "angle_from_the_leaving_atom": 122}]}, {"point": "saddle 2", "what": "Between the two ends of its descents, Si2–O6 breaks.", "unstable_mode_per_cm": "81i", "that_mode_mostly_changes": ["Si2–O6"], "free_energy_at_25_C_kJ_per_mol": {"ωB97M-V": 3.8, "PBE0-D3(BJ)": 8.8, "r²SCAN-D4": 1.0, "LC-ωPBE-D3(BJ)": 11.5, "ωB97M-V in C-PCM": -3.1}, "energy_without_thermal_terms_by_ωB97M-V_kJ_per_mol": -80.6, "centre": "Si2", "centre's_charge": 2.01, "centre's_neighbours": [{"atoms": "Si2–O6", "group": "O(Si), which leaves", "length_ang": 2.554, "bond_order": 0.14, "charge": -1.05, "hydrogen_bonds_accepted": 2}, {"atoms": "Si2–F1", "group": "F", "length_ang": 1.609, "bond_order": 0.62, "charge": -0.57, "hydrogen_bonds_accepted": 0, "angle_from_the_leaving_atom": 78}, {"atoms": "Si2–F3", "group": "F", "length_ang": 1.631, "bond_order": 0.59, "charge": -0.61, "hydrogen_bonds_accepted": 0, "angle_from_the_leaving_atom": 176}, {"atoms": "Si2–O4", "group": "O(Si)", "length_ang": 1.609, "bond_order": 0.75, "charge": -1.01, "hydrogen_bonds_accepted": 0, "angle_from_the_leaving_atom": 80}, {"atoms": "Si2–O8", "group": "OH", "length_ang": 1.607, "bond_order": 0.82, "charge": -0.92, "hydrogen_bonds_accepted": 0, "angle_from_the_leaving_atom": 84}]}, {"point": "the products' complex", "molecules": "Si₂H₅O₃F₂⁻ + C₄H₁₂N⁺ + SiH₄O + 2 H₂O", "free_energy_at_25_C_kJ_per_mol": {"ωB97M-V": -52.2, "PBE0-D3(BJ)": -43.9, "r²SCAN-D4": -48.8, "LC-ωPBE-D3(BJ)": -48.0, "ωB97M-V in C-PCM": -56.3}, "energy_without_thermal_terms_by_ωB97M-V_kJ_per_mol": -134.6, "centre": "Si2", "centre's_charge": 1.94, "centre's_neighbours": [{"atoms": "Si2–O6", "group": "OH(Si), which leaves", "length_ang": 3.842, "bond_order": 0, "charge": -0.91, "hydrogen_bonds_accepted": 1}, {"atoms": "Si2–F1", "group": "F", "length_ang": 1.704, "bond_order": 0.49, "charge": -0.65, "hydrogen_bonds_accepted": 0}, {"atoms": "Si2–F3", "group": "F", "length_ang": 1.751, "bond_order": 0.46, "charge": -0.66, "hydrogen_bonds_accepted": 0}, {"atoms": "Si2–O4", "group": "O(Si)", "length_ang": 1.672, "bond_order": 0.66, "charge": -1.03, "hydrogen_bonds_accepted": 0}, {"atoms": "Si2–O8", "group": "OH", "length_ang": 1.676, "bond_order": 0.71, "charge": -0.93, "hydrogen_bonds_accepted": 0}, {"atoms": "Si2–O15", "group": "OH", "length_ang": 1.672, "bond_order": 0.68, "charge": -0.87, "hydrogen_bonds_accepted": 1}]}], "barrier": {"at_25_C_kJ_per_mol": {"ωB97M-V": 65.6, "PBE0-D3(BJ)": 58.1, "r²SCAN-D4": 56.1, "LC-ωPBE-D3(BJ)": 67.4, "ωB97M-V in C-PCM": 62.2}, "range_over_the_methods_kJ_per_mol": 11.3, "that_range_as_percent_of_ωB97M-V's_barrier": 17, "by_ωB97M-V_it_runs": "from intermediate 1 to saddle 2", "its_parts_by_ωB97M-V_kJ_per_mol": {"energy_in_a_vacuum": 68.3, "the_continuum": -1.3, "zero_point_energy": -3.2, "thermal_enthalpy": -3.0, "minus_T_times_entropy": 4.8}, "the_same_rise_by_the_structures'_B3LYP-D4_kJ_per_mol": 59.4}, "rates": [{"celsius": 25, "barrier_by_ωB97M-V_kJ_per_mol": 65.6, "log10_of_the_rate_per_second_with_1_mol_per_L_of_etchant_with_its_parts_together": {"ωB97M-V": 1.3, "PBE0-D3(BJ)": 2.6, "r²SCAN-D4": 3.0, "LC-ωPBE-D3(BJ)": 1.0, "ωB97M-V in C-PCM": 1.9}}, {"celsius": 80, "barrier_by_ωB97M-V_kJ_per_mol": 66.4, "log10_of_the_rate_per_second_with_1_mol_per_L_of_etchant_with_its_parts_together": {"ωB97M-V": 3.0, "PBE0-D3(BJ)": 4.2, "r²SCAN-D4": 4.5, "LC-ωPBE-D3(BJ)": 2.8, "ωB97M-V in C-PCM": 3.6}}], "another_path": {"mechanism": "associative: the centre takes a new group, and the bond breaks afterwards", "points": ["the reactants' complex", {"point": "saddle 3", "what": "Between the two ends of its descents, Si2–O15 forms.", "unstable_mode_per_cm": "146i", "that_mode_mostly_changes": ["Si2–O15"], "free_energy_at_25_C_kJ_per_mol": {"ωB97M-V": 42.6, "PBE0-D3(BJ)": 45.9, "r²SCAN-D4": 40.7, "LC-ωPBE-D3(BJ)": 46.0, "ωB97M-V in C-PCM": 42.1}, "energy_without_thermal_terms_by_ωB97M-V_kJ_per_mol": -32.1, "centre": "Si2", "centre's_charge": 2.01, "centre's_neighbours": [{"atoms": "Si2–O6", "group": "O(Si), which leaves", "length_ang": 1.606, "bond_order": 0.74, "charge": -1.01, "hydrogen_bonds_accepted": 0}, {"atoms": "Si2–F1", "group": "F", "length_ang": 1.608, "bond_order": 0.63, "charge": -0.58, "hydrogen_bonds_accepted": 0, "angle_from_the_leaving_atom": 116}, {"atoms": "Si2–F3", "group": "F", "length_ang": 1.635, "bond_order": 0.58, "charge": -0.61, "hydrogen_bonds_accepted": 0, "angle_from_the_leaving_atom": 100}, {"atoms": "Si2–O4", "group": "O(Si)", "length_ang": 1.612, "bond_order": 0.75, "charge": -1.01, "hydrogen_bonds_accepted": 0, "angle_from_the_leaving_atom": 119}, {"atoms": "Si2–O15", "group": "OH₂", "length_ang": 2.345, "bond_order": 0.2, "charge": -0.77, "hydrogen_bonds_accepted": 0, "angle_from_the_leaving_atom": 85}]}, {"point": "intermediate 2", "what": "an adduct", "molecules": "Si₃H₈O₃F₂ + C₄H₁₂N⁺ + OH⁻ + 2 H₂O", "free_energy_at_25_C_kJ_per_mol": {"ωB97M-V": 22.1, "PBE0-D3(BJ)": 20.6, "r²SCAN-D4": 13.1, "LC-ωPBE-D3(BJ)": 21.0, "ωB97M-V in C-PCM": 20.6}, "energy_without_thermal_terms_by_ωB97M-V_kJ_per_mol": -55.2, "centre": "Si2", "centre's_charge": 1.96, "centre's_neighbours": [{"atoms": "Si2–O6", "group": "O(Si), which leaves", "length_ang": 1.651, "bond_order": 0.69, "charge": -1.02, "hydrogen_bonds_accepted": 0}, {"atoms": "Si2–F1", "group": "F", "length_ang": 1.715, "bond_order": 0.5, "charge": -0.62, "hydrogen_bonds_accepted": 0, "angle_from_the_leaving_atom": 92}, {"atoms": "Si2–F3", "group": "F", "length_ang": 1.634, "bond_order": 0.6, "charge": -0.6, "hydrogen_bonds_accepted": 0, "angle_from_the_leaving_atom": 117}, {"atoms": "Si2–O4", "group": "O(Si)", "length_ang": 1.651, "bond_order": 0.69, "charge": -1.02, "hydrogen_bonds_accepted": 0, "angle_from_the_leaving_atom": 125}, {"atoms": "Si2–O15", "group": "OH₂", "length_ang": 1.821, "bond_order": 0.46, "charge": -0.74, "hydrogen_bonds_accepted": 0, "angle_from_the_leaving_atom": 89}]}, {"point": "saddle 4", "what": "Between the two ends of its descents, H37 moves from O14 to O8 and H39 moves from O15 to O14.", "unstable_mode_per_cm": "391i", "that_mode_mostly_changes": ["O8–H37", "O14–H37"], "free_energy_at_25_C_kJ_per_mol": {"ωB97M-V": 17.9, "PBE0-D3(BJ)": 15.3, "r²SCAN-D4": 6.5, "LC-ωPBE-D3(BJ)": 15.2, "ωB97M-V in C-PCM": 15.3}, "energy_without_thermal_terms_by_ωB97M-V_kJ_per_mol": -53.7, "note": "By ωB97M-V, with the thermal terms, it lies under a neighbouring minimum, and so is no barrier from that side.", "centre": "Si2", "centre's_charge": 1.96, "centre's_neighbours": [{"atoms": "Si2–O6", "group": "O(Si), which leaves", "length_ang": 1.65, "bond_order": 0.69, "charge": -1.02, "hydrogen_bonds_accepted": 0}, {"atoms": "Si2–F1", "group": "F", "length_ang": 1.716, "bond_order": 0.5, "charge": -0.63, "hydrogen_bonds_accepted": 0, "angle_from_the_leaving_atom": 92}, {"atoms": "Si2–F3", "group": "F", "length_ang": 1.636, "bond_order": 0.6, "charge": -0.6, "hydrogen_bonds_accepted": 0, "angle_from_the_leaving_atom": 117}, {"atoms": "Si2–O4", "group": "O(Si)", "length_ang": 1.653, "bond_order": 0.69, "charge": -1.02, "hydrogen_bonds_accepted": 0, "angle_from_the_leaving_atom": 124}, {"atoms": "Si2–O15", "group": "OH₂", "length_ang": 1.816, "bond_order": 0.47, "charge": -0.75, "hydrogen_bonds_accepted": 0, "angle_from_the_leaving_atom": 90}], "other_changing_bonds": [{"atoms": "O8–H37", "length_ang": 1.334, "bond_order": 0.34}, {"atoms": "O14–H37", "length_ang": 1.121, "bond_order": 0.53}, {"atoms": "O14–H39", "length_ang": 1.45, "bond_order": 0.24}, {"atoms": "O15–H39", "length_ang": 1.057, "bond_order": 0.59}]}, "intermediate 1", "saddle 2", "the products' complex"], "barrier_at_25_C_kJ_per_mol": {"ωB97M-V": 65.6, "PBE0-D3(BJ)": 58.1, "r²SCAN-D4": 56.1, "LC-ωPBE-D3(BJ)": 67.4, "ωB97M-V in C-PCM": 62.2}}, "net_reaction": {"about": "That bond's reaction with the neutral reagent, between separate molecules in the continuum with no explicit water, each at 1 mol/L but for water, which is pure. Against eight measured equilibria, ωB97M-V's net reactions are 28 kJ/mol (109%) too favourable for the four in which HF replaces a borate's OH, and 6 (47%) off on average for the rest.", "smiles": "F[Si](F)(O[SiH3])O[SiH3] + O >> O[SiH3] + O[Si](F)(F)O[SiH3]", "free_energy_at_25_C_kJ_per_mol": {"ωB97M-V": 6.5, "PBE0-D3(BJ)": 7.6, "r²SCAN-D4": 5.5, "LC-ωPBE-D3(BJ)": 9.4, "CCSD(T)": 9.1, "ωB97M-V in C-PCM": 7.0}, "energy_without_thermal_terms_by_ωB97M-V_kJ_per_mol": 17.1}, "other_saddles_or_held_points": {"about": "These are the structures' own B3LYP-D4 energies, with no thermal terms, above the reactants' complex. None is on the paths above.", "list": [{"between": ["intermediate 1", "an adduct"], "is_a_saddle": true, "energy_kJ_per_mol": -53.3, "changing_bonds_ang": ["Si–O 2.41"]}, {"between": ["the products' complex", "an adduct"], "is_a_saddle": true, "energy_kJ_per_mol": -10.9, "changing_bonds_ang": ["Si–O 1.88", "O–H 1.30", "O–H 1.58", "O–H 1.14", "O–H 1.03"]}]}, "starts_in_the_search": 7860, "series": ["Si–OSiH₃, with F or OSiH₃ on the centre, in which what changes is the number of OSiH₃ groups on the centre", "Si(OSiH₃)–OSiH₃, with OH or F on the centre, in which what changes is the number of F groups on the centre", "Si(OSiH₃)F₂–OSiH₃ with each etchant"], "structures_ang": {"the separate cluster": ["F 0.261 2.665 0.626", "Si -0.542 1.388 0.104", "F -1.991 1.951 -0.260", "O 0.155 0.840 -1.214", "Si 0.895 -0.224 -2.245", "O -0.681 0.331 1.283", "Si -0.407 -1.057 2.145", "H 0.279 -0.064 -3.579", "H 0.693 -1.600 -1.737", "H 2.336 0.105 -2.293", "H 0.588 -1.880 1.422", "H 0.105 -0.674 3.479", "H -1.691 -1.781 2.269"], "the reactants' complex": ["F 1.597 2.455 1.728", "Si 1.443 2.039 0.185", "F 2.041 0.557 0.176", "O -0.127 2.059 -0.105", "Si -1.336 2.116 -1.240", "O 2.356 3.056 -0.636", "Si 3.034 3.512 -2.080", "O 1.246 1.055 -2.494", "C 0.198 -1.390 2.662", "N -1.213 -1.216 2.188", "C -2.103 -2.187 2.904", "C -1.281 -1.474 0.712", "C -1.670 0.182 2.476", "O 2.050 -2.472 -0.344", "O -1.605 -2.145 -2.650", "O 0.924 -1.520 -2.504", "H -0.976 3.039 -2.336", "H -2.522 2.639 -0.523", "H -1.635 0.765 -1.752", "H 3.966 2.470 -2.560", "H 1.984 3.795 -3.080", "H 3.787 4.754 -1.791", "H 0.923 1.377 -3.345", "H 0.512 -2.419 2.452", "H 0.837 -0.682 2.123", "H 0.229 -1.191 3.740", "H -3.130 -2.046 2.547", "H -2.042 -1.986 3.981", "H -1.758 -3.204 2.685", "H -0.966 -2.506 0.523", "H -2.314 -1.320 0.379", "H -0.609 -0.776 0.203", "H -1.612 0.352 3.557", "H -2.703 0.290 2.125", "H -1.016 0.880 1.942", "H 1.620 -2.108 -1.190", "H 2.068 -1.712 0.256", "H -2.074 -1.310 -2.506", "H -0.619 -1.896 -2.602", "H 1.116 0.041 -2.522", "H 1.379 -1.873 -3.282"], "saddle 1": ["F 0.083 -2.246 -2.643", "Si 0.225 -0.907 -1.763", "F 1.319 -0.164 -2.723", "O 1.093 -1.017 -0.413", "Si 1.360 -1.573 1.118", "O -0.980 0.158 -1.865", "Si -2.609 0.411 -1.723", "O -0.821 -4.528 -0.119", "C 0.751 4.302 1.379", "N 0.626 3.050 0.564", "C 1.974 2.408 0.423", "C -0.312 2.103 1.250", "C 0.091 3.389 -0.795", "O 1.379 -4.797 -1.538", "O -0.915 -4.515 2.512", "O -1.393 -2.135 -0.573", "H 1.749 -2.997 1.071", "H 2.463 -0.764 1.684", "H 0.144 -1.400 1.945", "H -3.022 0.340 -0.303", "H -2.863 1.774 -2.241", "H -3.358 -0.578 -2.530", "H -1.524 -5.096 -0.466", "H 1.142 4.035 2.368", "H -0.242 4.758 1.470", "H 1.441 4.983 0.866", "H 1.865 1.498 -0.176", "H 2.348 2.162 1.423", "H 2.645 3.118 -0.075", "H 0.101 1.853 2.234", "H -1.287 2.594 1.355", "H -0.408 1.202 0.636", "H -0.897 3.849 -0.674", "H 0.011 2.464 -1.376", "H 0.784 4.088 -1.277", "H 1.325 -4.060 -2.165", "H 0.529 -4.716 -0.997", "H -1.085 -3.591 2.746", "H -0.887 -4.522 1.501", "H -1.170 -3.157 -0.391", "H -1.672 -1.773 0.281"], "intermediate 1": ["F -0.687 3.398 -0.327", "Si -1.106 1.863 0.393", "F -1.558 0.378 1.113", "O -0.889 1.103 -1.084", "Si -0.236 1.650 -2.503", "O 0.196 1.967 1.420", "Si 1.423 3.039 1.650", "O -4.666 0.931 -0.469", "C 2.515 -0.414 -0.172", "N 1.828 -1.692 0.206", "C 0.741 -1.983 -0.786", "C 2.822 -2.812 0.204", "C 1.232 -1.552 1.575", "O -2.618 2.462 0.798", "O -2.400 -2.212 0.882", "O -2.818 -0.918 -1.602", "H 1.132 2.181 -2.297", "H -0.165 0.471 -3.400", "H -1.088 2.683 -3.139", "H 2.275 2.489 2.732", "H 0.916 4.368 2.069", "H 2.248 3.191 0.427", "H -4.110 0.253 -0.912", "H 2.931 -0.525 -1.179", "H 3.311 -0.217 0.555", "H 1.776 0.393 -0.152", "H 0.037 -1.146 -0.782", "H 0.239 -2.910 -0.488", "H 1.197 -2.095 -1.776", "H 2.302 -3.739 0.475", "H 3.605 -2.584 0.938", "H 3.252 -2.895 -0.801", "H 0.496 -0.741 1.552", "H 2.038 -1.322 2.282", "H 0.748 -2.499 1.839", "H -4.016 1.482 0.014", "H -2.748 3.384 0.531", "H -3.217 -2.309 1.395", "H -2.081 -1.310 1.086", "H -2.759 -1.536 -0.842", "H -2.099 -0.275 -1.424"], "saddle 2": ["F 2.753 -1.466 2.582", "Si 1.852 -0.278 1.979", "F 2.485 0.959 2.833", "O 0.340 -0.248 2.530", "Si -1.153 -0.948 2.585", "O 0.899 -2.325 0.784", "Si 1.209 -3.774 1.432", "O 2.224 0.197 0.490", "C -1.895 3.249 -1.452", "N -0.841 2.483 -0.711", "C 0.510 3.048 -1.035", "C -1.088 2.594 0.763", "C -0.888 1.042 -1.123", "O 0.171 -1.538 -3.237", "O -1.083 -2.423 -1.001", "O 2.264 -1.667 -1.367", "H -1.084 -2.346 3.060", "H -1.928 -0.148 3.564", "H -1.831 -0.870 1.276", "H 2.581 -4.272 1.102", "H 1.098 -3.810 2.920", "H 0.260 -4.816 0.927", "H 2.223 -0.430 -0.289", "H -2.873 2.821 -1.206", "H -1.847 4.299 -1.138", "H -1.698 3.162 -2.527", "H 1.265 2.474 -0.486", "H 0.529 4.100 -0.729", "H 0.673 2.960 -2.115", "H -0.308 2.036 1.291", "H -2.074 2.170 0.984", "H -1.054 3.653 1.043", "H -0.111 0.499 -0.578", "H -1.878 0.641 -0.876", "H -0.708 0.982 -2.202", "H 0.205 -2.274 -3.866", "H -0.374 -1.872 -2.477", "H -0.379 -2.350 -0.287", "H -1.807 -1.851 -0.709", "H 1.625 -1.575 -2.108", "H 1.734 -2.089 -0.628"], "the products' complex": ["F 2.285 1.294 1.775", "Si 0.726 1.824 2.210", "F -0.872 2.407 2.626", "O 0.349 0.313 2.819", "Si -0.931 -0.270 3.666", "O 1.819 1.459 -1.455", "Si 3.312 0.765 -1.353", "O 1.416 2.957 3.235", "C 0.072 -1.616 -2.098", "N -0.629 -1.928 -0.811", "C -1.497 -0.768 -0.423", "C 0.387 -2.171 0.264", "C -1.474 -3.153 -0.987", "O -0.481 1.853 -2.929", "O 0.433 2.160 0.599", "O -1.860 2.821 -0.728", "H -1.131 0.467 4.939", "H -2.191 -0.235 2.884", "H -0.626 -1.687 3.986", "H 3.749 0.517 -2.749", "H 4.293 1.661 -0.690", "H 3.275 -0.527 -0.625", "H -0.835 0.999 -3.220", "H 0.719 -2.462 -2.358", "H 0.664 -0.706 -1.956", "H -0.684 -1.457 -2.876", "H -0.859 0.107 -0.268", "H -2.023 -1.023 0.504", "H -2.212 -0.583 -1.232", "H -0.141 -2.415 1.192", "H 1.024 -3.009 -0.044", "H 0.984 -1.263 0.392", "H -0.823 -3.986 -1.275", "H -2.212 -2.955 -1.773", "H -1.976 -3.369 -0.036", "H 0.382 1.636 -2.506", "H 1.331 1.712 -0.606", "H -1.453 2.462 -1.555", "H -0.466 2.440 0.312", "H 0.759 3.502 3.689", "H -2.605 2.230 -0.539"], "saddle 3": ["F 1.508 2.798 2.187", "Si 1.105 2.017 0.840", "F 1.217 3.302 -0.165", "O 2.220 1.069 0.164", "Si 3.257 -0.201 0.383", "O -0.448 1.648 0.666", "Si -2.017 1.455 1.124", "O -1.758 -1.160 4.115", "C -0.262 -1.258 -1.467", "N -0.271 -0.529 -2.777", "C -1.215 0.633 -2.700", "C 1.110 -0.028 -3.080", "C -0.713 -1.463 -3.862", "O -0.417 -1.907 2.077", "O 1.114 0.300 2.438", "O -0.255 0.814 4.719", "H 2.512 -1.471 0.523", "H 4.117 0.031 1.565", "H 4.096 -0.259 -0.836", "H -2.421 0.054 0.881", "H -2.170 1.796 2.556", "H -2.851 2.361 0.300", "H -1.784 -1.833 4.810", "H 0.445 -2.092 -1.536", "H -1.275 -1.628 -1.266", "H 0.046 -0.560 -0.683", "H -0.859 1.317 -1.922", "H -2.213 0.255 -2.450", "H -1.228 1.135 -3.674", "H 1.085 0.496 -4.043", "H 1.415 0.655 -2.279", "H 1.789 -0.887 -3.128", "H -0.710 -0.919 -4.814", "H -1.724 -1.816 -3.626", "H -0.014 -2.306 -3.901", "H -1.017 -1.863 1.320", "H -0.996 -1.655 2.904", "H 0.602 -0.514 2.188", "H 0.680 0.586 3.285", "H -0.803 1.608 4.639", "H -0.896 0.018 4.526"], "intermediate 2": ["F -0.103 3.654 0.848", "Si 0.950 2.312 1.024", "F 2.037 3.278 1.771", "O -0.138 1.507 1.969", "Si -1.628 1.842 2.593", "O 1.091 2.133 -0.611", "Si 0.530 2.944 -1.934", "O 2.550 -2.540 0.589", "C -2.265 -0.094 -1.121", "N -1.393 -1.306 -0.988", "C -0.076 -1.050 -1.656", "C -1.164 -1.598 0.464", "C -2.065 -2.478 -1.637", "O 3.271 -0.426 -0.593", "O 2.105 0.920 1.239", "O 1.717 -1.221 2.575", "H -2.617 2.092 1.518", "H -1.574 3.013 3.501", "H -2.043 0.646 3.363", "H -0.951 2.944 -1.976", "H 1.048 2.227 -3.122", "H 1.026 4.341 -1.951", "H 3.309 -3.093 0.823", "H -1.762 0.751 -0.639", "H -3.223 -0.298 -0.629", "H -2.416 0.112 -2.187", "H 0.401 -0.195 -1.164", "H 0.547 -1.945 -1.550", "H -0.259 -0.830 -2.714", "H -0.532 -2.489 0.544", "H -2.135 -1.769 0.943", "H -0.661 -0.735 0.914", "H -1.414 -3.354 -1.532", "H -2.224 -2.244 -2.697", "H -3.024 -2.651 -1.136", "H 2.837 -0.399 -1.458", "H 3.002 -1.346 -0.158", "H 1.855 0.131 1.848", "H 2.556 0.492 0.422", "H 2.048 -1.834 1.786", "H 0.786 -1.447 2.721"], "saddle 4": ["F -0.156 3.711 0.667", "Si 0.868 2.367 0.967", "F 1.951 3.374 1.665", "O -0.284 1.636 1.900", "Si -1.800 2.034 2.417", "O 1.063 2.072 -0.645", "Si 0.628 2.794 -2.060", "O 2.934 -2.379 0.753", "C -2.026 -0.094 -1.352", "N -1.387 -1.391 -0.957", "C 0.104 -1.272 -1.064", "C -1.759 -1.719 0.458", "C -1.869 -2.481 -1.866", "O 3.459 -0.214 -0.273", "O 1.981 0.983 1.345", "O 1.393 -1.270 2.498", "H -2.277 0.902 3.245", "H -2.725 2.218 1.273", "H -1.777 3.266 3.242", "H -0.844 2.904 -2.183", "H 1.143 1.938 -3.154", "H 1.232 4.145 -2.170", "H 3.734 -2.756 1.146", "H -1.671 0.689 -0.675", "H -3.114 -0.202 -1.272", "H -1.738 0.135 -2.385", "H 0.441 -0.485 -0.385", "H 0.550 -2.233 -0.785", "H 0.359 -1.014 -2.099", "H -1.286 -2.669 0.732", "H -2.850 -1.799 0.523", "H -1.395 -0.913 1.105", "H -1.394 -3.422 -1.564", "H -1.590 -2.225 -2.895", "H -2.959 -2.556 -1.773", "H 3.093 -0.216 -1.169", "H 3.257 -1.230 0.157", "H 1.623 0.182 1.852", "H 2.604 0.569 0.597", "H 1.993 -1.786 1.840", "H 0.494 -1.592 2.342"]}, "run_times": ["search by a learned potential (OrbMol-v2) plus a model of solvation (41 atoms): 1,275 s on 32 vCPUs (AMD EPYC).", "convergence of saddles, with the descents to their ends, by B3LYP-D4 in C-PCM water, in PySCF, 6 runs (41 atoms): 1,528 to 2,368 s each on 16 vCPUs (AMD EPYC, Intel Xeon).", "relaxation of the lowest candidates by B3LYP-D4 in C-PCM water, in PySCF, 4 runs (41 atoms): 749 to 1,454 s each on 16 vCPUs (AMD EPYC, Intel Xeon).", "vibrations by B3LYP-D4 in C-PCM water, in PySCF, 16 runs (41 atoms): 821 to 2,171 s each on 32 vCPUs (AMD EPYC, Intel Xeon).", "def2-TZVPD single points in PySCF, in four functionals in SMD water, and in ωB97M-V also in C-PCM and a vacuum, 9 runs (41 atoms): 1,545 to 2,236 s each on 8 vCPUs (AMD EPYC).", "search by a learned potential (OrbMol-v2) plus a model of solvation, 2 runs (13 to 28 atoms): 125 to 2,044 s each on 16 vCPUs (AMD EPYC).", "relaxation of the lowest candidates by B3LYP-D4 in C-PCM water, in PySCF, 4 runs (3 to 13 atoms): 17 to 294 s each on 4 vCPUs (AMD EPYC).", "vibrations by B3LYP-D4 in C-PCM water, in PySCF, 2 runs (13 to 28 atoms): 110 to 659 s each on 16 vCPUs (AMD EPYC, Intel Xeon).", "relaxation of the lowest candidates by B3LYP-D4 in C-PCM water, in PySCF (28 atoms): 419 s on 8 vCPUs (AMD EPYC).", "search by a learned potential (OrbMol-v2) plus a model of solvation, 3 runs (3 to 10 atoms): 10 to 237 s each on 4 vCPUs (AMD EPYC, Intel Xeon).", "vibrations by B3LYP-D4 in C-PCM water, in PySCF, 3 runs (3 to 10 atoms): 7 to 150 s each on 4 vCPUs (AMD EPYC, Intel Xeon).", "def2-TZVPD single points in PySCF, in four functionals in SMD water, and in ωB97M-V also in C-PCM and a vacuum, 5 runs (3 to 28 atoms): 18 to 758 s each on 4 vCPUs (AMD EPYC, Intel Xeon)."]}